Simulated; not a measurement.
{"material": "amorphous SiO₂/largely crystalline HfO₂ with an oxide layer of 50% Be and 50% Y", "family": "dipole layers between amorphous silica and largely crystalline hafnia", "design": {"dopant": "Be", "codopant": "Y", "share": 50}, "added_cations_1e14_per_cm2": {"Be": 3.63, "Y": 3.63}, "method": "Learned potentials made this structure. NEP89 quenched the two films, and PET-MAD relaxed them, and then, with every mass set to 25 u, melted the middle of the stack at 5000 K, held it at 3200 K for 4.5 ps, cooled it to 1400 K in 9 ps and then to 100 K, and relaxed it. r²SCAN at 500 eV (PAW, Γ point, dipole correction) then relaxed it for up to 12 steps, towards 0.12 eV/Å. Atoms tagged 0 stayed where the potentials put them, and those tagged 2 moved as one body. The undoped stacks' and crystalline oxides' values were calculated beforehand in the DFT code, with the same PAW files. A threshold shift is the vacuum step of a blank, which is the same stack with a layer of HfO₂, less this stack's.", "check_against_measurements": "This method missed its check: for six elements, differences between mean shifts were 0.32 V off, where 0.25 was allowed and predicting no change gives 0.44. That supports a large change's direction, and not its size. The other quantities are unchecked. No measured shift was compared for Be. Measured with Y alone, in other stacks: −0.14 V for 0.1 nm of its oxide, and −0.22 V for 0.7 nm (Zheng et al., IEEE Transactions on Electron Devices, 2022).", "limits": "There is no silicon channel, gate metal or fixed charge, and the layer was put at the interface by hand. The potentials have no explicit long-range electrostatics. PET-MAD's energies favour large dipoles more than r²SCAN's do, so it probably exaggerates differences between layers. The slab's free faces can set its gap. The melt's height is fixed by an assumed volume for each oxide, which the added thickness mostly repeats.", "note": "This is one small glass. Its step scatters from glass to glass by 0.6 to 1.2 V, depending on the layer, so only the mean of many is a prediction. A state's shares are as the DFT code divides it among the atoms, and another division would give other shares.", "zero_of_the_shifts": "The blank only adds HfO₂ to HfO₂, which should shift nothing, yet its vacuum step lies 0.26 ± 0.05 V from that of the stack with no layer, for an unknown cause. So the zero of these shifts is unsure by about that much, and those from the blank were mostly more negative than the measured ones. This layer's mean shift is negative from the blank and positive from the stack with no layer, so the calculation doesn't show which way it moves a threshold.", "threshold_shift_of_all_cells_V": {"mean": -0.148, "standard_error": 0.07, "cells": 128, "mean_from_the_stack_with_no_layer": 0.117}, "r2SCAN": {"vacuum_step_hafnia_less_silica_eV": -0.87, "slab_gap_eV": 4.488, "highest_filled_state_shares": {"Si": 0.0, "O": 0.95, "Hf": 0.05, "Be": 0.0, "Y": 0.0}, "lowest_empty_state_shares": {"Si": 0.03, "O": 0.43, "Hf": 0.35, "Be": 0.03, "Y": 0.15}, "threshold_shift_V": -0.996, "largest_force_left_eV_per_angstrom": 0.116, "dopants": {"Be": {"effective_coordination_number": 3.23, "oxygen_bond_angstrom": 1.577, "share_of_its_oxygens_on_Si": 0.77, "share_of_its_oxygens_on_Hf": 0.38}, "Y": {"effective_coordination_number": 5.75, "oxygen_bond_angstrom": 2.303, "share_of_its_oxygens_on_Si": 0.6, "share_of_its_oxygens_on_Hf": 0.6}}, "Si_O_Si_bridges": 39, "oxygens_on_one_Si": 18, "O_O_bonds": 0}, "structure_from_the_learned_potentials": {"cell_angstrom": [10.5, 10.5, 28.0], "elements": "Si O O O O Si O Si O O O O O O O O Si O O O O Si Si O Si Si Si Si O O O O O O O O O Si O O O Si Si O O O Si O Si Si Si Si O O Si O O O O O O O Si Si O O Si Si O Si O O O O O O O Hf O O O O O O Hf Hf Hf Hf Hf Hf Hf O O Hf Hf Hf Hf Hf Hf Hf Hf Hf Hf O O O O O Hf O O O Hf O O Hf O O O O O O O O O O O O O Hf O O Hf O O O O O Hf O O O O O Be O O O O Y O Be O Y Be Be O O Y O O Y", "tags": "000001100110010111111111100010001000000110111110011101001001010011111110221112121112121112222121111112212212211121221112221222122211222211122112111111111111111111", "positions_angstrom": [[9.438, 1.567, 7.233], [3.667, 6.087, 7.393], [10.252, 8.343, 5.613], [7.912, 2.169, 7.386], [0.241, 3.894, 8.514], [0.795, 7.497, 14.202], [4.276, 5.034, 11.326], [0.986, 3.529, 7.141], [6.335, 0.138, 7.148], [6.911, 5.385, 11.427], [6.067, 9.64, 13.643], [3.45, 8.221, 8.916], [4.907, 9.695, 5.256], [1.02, 2.096, 10.668], [9.073, 8.654, 8.112], [2.504, 3.229, 12.472], [0.91, 7.138, 11.321], [6.164, 0.304, 11.148], [1.055, 5.817, 10.338], [5.123, 7.55, 14.99], [0.394, 6.157, 17.244], [5.478, 6.14, 11.102], [4.057, 3.66, 12.174], [9.992, 7.806, 10.776], [10.297, 5.052, 9.577], [6.342, 1.71, 7.503], [2.511, 9.424, 8.326], [1.383, 8.343, 5.816], [7.598, 7.662, 13.516], [2.467, 2.821, 7.263], [5.47, 8.047, 7.196], [5.261, 2.635, 6.687], [7.208, 2.813, 10.972], [9.355, 0.16, 6.452], [1.267, 4.969, 6.467], [10.402, 2.577, 6.377], [9.43, 6.233, 8.853], [3.481, 10.419, 5.668], [10.253, 1.352, 8.627], [1.775, 10.354, 9.416], [5.302, 6.581, 9.529], [2.72, 5.62, 6.146], [3.516, 0.537, 15.251], [9.303, 4.398, 10.693], [5.823, 1.87, 9.02], [5.34, 7.409, 12.222], [1.458, 2.018, 12.214], [7.583, 8.795, 5.867], [6.082, 9.27, 6.332], [5.999, 1.823, 10.598], [6.007, 7.943, 13.683], [8.985, 7.695, 9.435], [2.229, 6.995, 5.382], [10.126, 10.418, 11.028], [9.071, 9.065, 6.524], [2.196, 9.582, 5.097], [0.164, 2.092, 13.23], [1.453, 8.596, 7.422], [3.56, 4.339, 5.48], [7.642, 8.192, 10.16], [3.37, 10.364, 7.308], [0.627, 9.065, 13.603], [4.518, 7.212, 8.205], [3.714, 2.834, 6.166], [4.945, 3.815, 13.483], [1.913, 8.411, 11.429], [9.083, 2.279, 13.609], [7.955, 4.134, 11.542], [2.068, 0.49, 12.381], [0.485, 0.744, 9.919], [4.589, 2.291, 11.328], [3.457, 1.497, 5.237], [0.27, 9.768, 20.876], [3.774, 1.994, 21.084], [3.748, 6.065, 17.204], [2.194, 0.626, 18.696], [5.523, 0.632, 18.866], [7.273, 0.521, 22.465], [5.502, 5.898, 19.011], [7.269, 9.767, 20.878], [3.754, 3.152, 17.272], [5.494, 3.365, 19.198], [7.076, 8.652, 17.204], [5.521, 6.928, 22.896], [7.26, 4.823, 18.771], [3.772, 0.52, 22.464], [9.003, 2.185, 17.63], [7.28, 9.939, 18.728], [2.04, 7.242, 17.522], [2.021, 8.359, 21.361], [9.022, 3.112, 21.38], [9.02, 4.486, 22.85], [2.022, 1.671, 22.9], [7.261, 0.497, 14.991], [5.522, 8.358, 21.36], [0.25, 9.991, 18.774], [1.892, 2.225, 17.509], [5.607, 2.148, 17.471], [5.531, 7.232, 17.427], [3.78, 4.711, 18.764], [3.845, 9.894, 18.644], [7.27, 5.778, 22.475], [3.771, 5.778, 22.474], [5.432, 8.561, 19.158], [9.02, 6.927, 22.896], [5.52, 9.732, 22.827], [8.676, 9.55, 15.034], [2.019, 4.486, 22.849], [5.522, 3.11, 21.381], [3.715, 8.57, 17.026], [9.865, 7.257, 14.966], [0.435, 8.887, 17.075], [0.271, 5.777, 22.474], [3.417, 9.593, 14.516], [3.769, 4.518, 20.895], [0.272, 0.521, 22.464], [9.07, 8.672, 19.142], [7.142, 6.068, 17.085], [7.391, 0.778, 17.045], [0.27, 4.519, 20.894], [5.521, 4.486, 22.849], [7.272, 4.52, 20.894], [4.328, 0.564, 16.662], [0.272, 1.996, 21.085], [9.024, 9.731, 22.829], [2.02, 6.927, 22.894], [6.117, 2.159, 15.358], [3.771, 7.242, 21.079], [0.27, 7.241, 21.077], [9.022, 8.357, 21.361], [8.994, 5.868, 18.96], [8.954, 0.676, 19.02], [2.023, 3.11, 21.38], [9.022, 1.67, 22.902], [7.271, 7.241, 21.078], [7.273, 1.996, 21.086], [2.066, 5.876, 19.083], [2.088, 7.43, 15.217], [0.26, 4.834, 18.796], [5.524, 1.67, 22.903], [2.022, 9.733, 22.829], [2.049, 8.608, 19.161], [0.149, 0.944, 17.28], [3.766, 9.766, 20.876], [1.212, 9.596, 12.198], [2.006, 3.36, 19.221], [9.063, 3.371, 19.267], [8.481, 3.68, 13.046], [9.024, 1.873, 15.222], [4.249, 10.382, 12.406], [2.079, 1.206, 15.594], [3.597, 8.224, 15.32], [7.309, 3.336, 17.391], [0.214, 10.411, 15.362], [8.694, 8.107, 14.469], [5.115, 2.621, 14.334], [4.207, 1.373, 14.022], [0.236, 3.416, 17.284], [9.021, 7.32, 17.281], [0.817, 6.563, 12.862], [8.111, 1.039, 13.129], [8.079, 9.605, 11.682]]}, "structure_after_r2SCAN": {"cell_angstrom": [10.5, 10.5, 28.0], "elements": "Si O O O O Si O Si O O O O O O O O Si O O O O Si Si O Si Si Si Si O O O O O O O O O Si O O O Si Si O O O Si O Si Si Si Si O O Si O O O O O O O Si Si O O Si Si O Si O O O O O O O Hf O O O O O O Hf Hf Hf Hf Hf Hf Hf O O Hf Hf Hf Hf Hf Hf Hf Hf Hf Hf O O O O O Hf O O O Hf O O Hf O O O O O O O O O O O O O Hf O O Hf O O O O O Hf O O O O O Be O O O O Y O Be O Y Be Be O O Y O O Y", "tags": "000001100110010111111111100010001000000110111110011101001001010011111110221112121112121112222121111112212212211121221112221222122211222211122112111111111111111111", "positions_angstrom": [[9.438, 1.567, 7.233], [3.667, 6.087, 7.393], [10.252, 8.343, 5.613], [7.912, 2.169, 7.386], [0.241, 3.894, 8.514], [1.018, 7.381, 13.98], [4.283, 5.016, 11.284], [0.986, 3.529, 7.141], [6.335, 0.138, 7.148], [6.936, 5.301, 11.324], [6.259, 9.421, 13.432], [3.45, 8.221, 8.916], [4.907, 9.695, 5.256], [1.108, 2.122, 10.608], [9.073, 8.654, 8.112], [2.573, 3.193, 12.468], [1.106, 7.131, 11.133], [6.2, 0.275, 11.076], [1.184, 5.831, 10.131], [5.267, 7.335, 14.798], [0.616, 5.975, 16.894], [5.514, 6.058, 11.011], [4.115, 3.623, 12.119], [10.171, 7.826, 10.681], [10.342, 5.074, 9.543], [6.342, 1.71, 7.503], [2.511, 9.424, 8.326], [1.383, 8.343, 5.816], [7.691, 7.304, 13.398], [2.467, 2.821, 7.263], [5.47, 8.047, 7.196], [5.261, 2.635, 6.687], [7.327, 2.761, 10.9], [9.355, 0.16, 6.452], [1.267, 4.969, 6.467], [10.402, 2.577, 6.377], [9.43, 6.233, 8.853], [3.481, 10.419, 5.668], [10.253, 1.352, 8.627], [1.816, 10.389, 9.388], [5.338, 6.546, 9.461], [2.72, 5.62, 6.146], [3.748, 0.33, 14.927], [9.398, 4.429, 10.699], [5.837, 1.866, 9.001], [5.383, 7.35, 12.077], [1.574, 1.971, 12.143], [7.583, 8.795, 5.867], [6.082, 9.27, 6.332], [6.058, 1.816, 10.575], [6.159, 7.741, 13.512], [9.052, 7.702, 9.442], [2.229, 6.995, 5.382], [10.251, 10.415, 11.025], [9.071, 9.065, 6.524], [2.196, 9.582, 5.097], [0.24, 1.977, 13.122], [1.453, 8.596, 7.422], [3.56, 4.339, 5.48], [7.749, 8.175, 10.238], [3.37, 10.364, 7.308], [0.913, 8.943, 13.419], [4.518, 7.212, 8.205], [3.714, 2.834, 6.166], [5.02, 3.731, 13.42], [2.113, 8.409, 11.243], [9.148, 2.235, 13.482], [8.031, 4.101, 11.49], [2.199, 0.445, 12.242], [0.538, 0.776, 9.895], [4.65, 2.343, 11.207], [3.457, 1.497, 5.237], [0.493, 9.562, 20.498], [3.998, 1.788, 20.707], [3.964, 5.885, 16.855], [2.437, 0.433, 18.312], [5.742, 0.442, 18.542], [7.496, 0.316, 22.087], [5.713, 5.711, 18.643], [7.492, 9.561, 20.5], [3.978, 2.958, 16.908], [5.703, 3.184, 18.847], [7.309, 8.533, 16.694], [5.744, 6.722, 22.518], [7.476, 4.649, 18.415], [3.996, 0.314, 22.086], [9.216, 2.003, 17.3], [7.503, 9.723, 18.357], [2.257, 7.047, 17.199], [2.244, 8.153, 20.983], [9.245, 2.906, 21.003], [9.243, 4.28, 22.472], [2.246, 1.466, 22.522], [7.355, 0.274, 14.764], [5.745, 8.152, 20.983], [0.468, 9.798, 18.398], [2.108, 2.052, 17.153], [5.818, 1.97, 17.156], [5.752, 7.045, 17.04], [4.002, 4.525, 18.397], [4.074, 9.719, 18.304], [7.494, 5.572, 22.097], [3.994, 5.573, 22.097], [5.712, 8.37, 18.752], [9.244, 6.721, 22.518], [5.743, 9.527, 22.45], [8.893, 9.472, 14.234], [2.242, 4.28, 22.472], [5.746, 2.904, 21.004], [3.893, 8.402, 16.712], [10.055, 7.133, 14.665], [0.59, 8.745, 16.678], [0.494, 5.572, 22.096], [3.627, 9.372, 14.22], [3.993, 4.312, 20.518], [0.495, 0.316, 22.086], [9.265, 8.469, 18.758], [7.361, 5.904, 16.739], [7.595, 0.595, 16.752], [0.494, 4.314, 20.516], [5.744, 4.28, 22.471], [7.495, 4.314, 20.517], [4.6, 0.34, 16.312], [0.495, 1.791, 20.707], [9.247, 9.525, 22.451], [2.243, 6.722, 22.516], [6.323, 1.986, 15.063], [3.995, 7.036, 20.701], [0.494, 7.035, 20.699], [9.245, 8.151, 20.983], [9.214, 5.68, 18.599], [9.171, 0.474, 18.671], [2.246, 2.904, 21.003], [9.246, 1.464, 22.525], [7.494, 7.035, 20.7], [7.497, 1.79, 20.708], [2.289, 5.678, 18.737], [2.311, 7.227, 14.962], [0.476, 4.64, 18.431], [5.748, 1.465, 22.525], [2.246, 9.527, 22.451], [2.232, 8.422, 18.802], [0.38, 0.788, 16.96], [3.99, 9.561, 20.498], [1.335, 9.568, 12.012], [2.226, 3.164, 18.854], [9.3, 3.195, 18.908], [8.58, 3.678, 12.997], [9.162, 1.712, 15.049], [4.32, 10.035, 12.129], [2.318, 1.008, 15.263], [3.768, 8.03, 15.066], [7.52, 3.154, 17.063], [0.359, 10.376, 14.994], [8.876, 7.917, 14.103], [5.29, 2.429, 14.071], [4.463, 1.134, 13.698], [0.458, 3.242, 16.911], [9.245, 7.115, 16.919], [1.081, 6.473, 12.632], [8.099, 1.1, 12.949], [8.2, 9.65, 11.72]]}, "run_times": ["melt and quench of 2 cells with the learned potential PET-MAD, 64 runs (162 atoms): 2,547 to 5,842 s each on 4 vCPUs (AMD EPYC, Intel Xeon).", "r²SCAN relaxation, 128 runs (162 atoms): 96 to 943 s each on 16 vCPUs (AMD EPYC, Intel Xeon).", "HSE06 single point, 4 runs (162 atoms): 410 to 901 s each on 16 vCPUs (AMD EPYC, Intel Xeon)."]}